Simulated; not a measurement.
{"material": "amorphous SiO₂/largely crystalline HfO₂ with an oxide layer of Be, at 3.6×10¹⁴ cations/cm²", "family": "thinner and thicker dipole layers between amorphous silica and largely crystalline hafnia", "design": {"dopant": "Be", "codopant": null, "share": 50, "cations": 4}, "added_cations_1e14_per_cm2": {"Be": 3.63}, "method": "Learned potentials made this structure. NEP89 quenched the two films, and PET-MAD relaxed them, and then, with every mass set to 25 u, melted the middle of the stack at 5000 K, held it at 3200 K for 4.5 ps, cooled it to 1400 K in 9 ps and then to 100 K, and relaxed it. r²SCAN at 500 eV (PAW, Γ point, dipole correction) then relaxed it for up to 12 steps, towards 0.12 eV/Å. Atoms tagged 0 stayed where the potentials put them, and those tagged 2 moved as one body. The undoped stacks' and crystalline oxides' values were calculated beforehand in the DFT code, with the same PAW files. A threshold shift is the vacuum step of a blank, which is the same stack with a layer of HfO₂, less this stack's. The blank's layer has as many cations as this one. What HSE06 adds to the blank is taken from a blank with eight. No cell was tested for whether bonds still join the silica to the hafnia.", "check_against_measurements": "At this dose the method failed its check. With La, Al and Y, mean shifts from the blank were 0.165 V off, where predicting no shift gives 0.166, though the three came out in the measured order. From the stack with no layer, which wasn't the check's zero, they were 0.05 V off. The measured values were interpolated or scaled from other doses, and the other elements and quantities are unchecked at this one. No measured shift was compared for Be.", "limits": "There is no silicon channel, gate metal or fixed charge, and the layer was put at the interface by hand. The potentials have no explicit long-range electrostatics. PET-MAD's energies favour large dipoles more than r²SCAN's do, so it probably exaggerates differences between layers. The slab's free faces can set its gap. The melt's height is fixed by an assumed volume for each oxide, which the added thickness mostly repeats.", "note": "This is one small glass. Its step scatters from glass to glass by 0.6 to 1.2 V, depending on the layer, so only the mean of many is a prediction. A state's shares are as the DFT code divides it among the atoms, and another division would give other shares.", "zero_of_the_shifts": "The blank only adds HfO₂ to HfO₂, which should shift nothing, yet its vacuum step lies 0.21 ± 0.05 V from that of the stack with no layer, for an unknown cause. So the zero of these shifts is unsure by about that much, and those from the blank were mostly more negative than the measured ones.", "threshold_shift_of_all_cells_V": {"mean": 0.007, "standard_error": 0.064, "cells": 128, "mean_from_the_stack_with_no_layer": 0.22}, "r2SCAN": {"vacuum_step_hafnia_less_silica_eV": 0.056, "slab_gap_eV": 4.319, "highest_filled_state_shares": {"Si": 0.0, "O": 0.95, "Hf": 0.05, "Be": 0.0}, "lowest_empty_state_shares": {"Si": 0.02, "O": 0.42, "Hf": 0.55, "Be": 0.0}, "threshold_shift_V": -0.555, "largest_force_left_eV_per_angstrom": 0.18, "dopants": {"Be": {"effective_coordination_number": 3.18, "oxygen_bond_angstrom": 1.569, "share_of_its_oxygens_on_Si": 0.3, "share_of_its_oxygens_on_Hf": 0.7}}, "Si_O_Si_bridges": 43, "oxygens_on_one_Si": 10, "O_O_bonds": 0}, "structure_from_the_learned_potentials": {"cell_angstrom": [10.5, 10.5, 28.0], "elements": "Si O O Si Si Si Si O O Si Si O Si O O O O O O Si O O Si O O O O Si O Si O Si O O O O O O Si O O O Si O Si O Si Si O Si O Si Si O O Si O O O O O O O Si O Si O O O O O O O O O O Hf O O O O O O Hf Hf O Hf Hf Hf Hf O Hf O O Hf Hf Hf O O O O O O Hf Hf O O O O O O O Hf O O Hf O O O O O Hf O Hf O O O O O O O Hf O Hf O Hf Hf O O O Hf O Hf Hf Be Be Be Be O O O O", "tags": "11100111110010101000110110011010100010101011100001110010100110110111010111121121121111111211121121112122112111212211122121112212122112112111221111111111", "positions_angstrom": [[1.049, 0.539, 12.555], [5.228, 4.694, 10.677], [3.415, 8.826, 11.934], [3.596, 3.694, 6.569], [5.059, 10.08, 8.388], [0.278, 3.617, 12.831], [2.304, 5.844, 12.564], [10.114, 0.006, 12.114], [2.756, 6.81, 16.195], [2.592, 8.627, 13.325], [6.963, 6.134, 8.156], [6.933, 4.547, 8.446], [9.025, 10.162, 10.928], [4.485, 0.013, 5.178], [6.282, 7.191, 14.471], [4.47, 0.942, 7.692], [2.246, 0.742, 11.472], [0.477, 1.61, 7.836], [4.698, 9.013, 7.241], [1.615, 8.083, 7.027], [1.664, 7.283, 13.06], [10.311, 5.818, 9.316], [4.222, 6.594, 6.522], [10.492, 3.936, 11.281], [7.656, 3.75, 10.82], [10.227, 4.294, 7.178], [6.672, 10.283, 8.555], [4.707, 9.459, 11.251], [9.592, 1.13, 15.103], [5.058, 1.201, 6.175], [0.904, 2.086, 13.184], [3.952, 9.093, 5.777], [9.91, 10.474, 9.622], [4.401, 7.62, 5.241], [2.312, 8.982, 5.818], [0.42, 6.954, 6.955], [1.963, 5.653, 10.967], [8.428, 6.353, 7.453], [4.583, 3.523, 9.643], [5.656, 6.439, 7.264], [6.037, 8.604, 11.466], [4.059, 3.789, 8.116], [3.618, 1.607, 11.69], [3.51, 2.682, 10.503], [7.215, 3.22, 9.344], [4.502, 2.638, 5.725], [7.608, 0.792, 7.656], [0.862, 3.185, 7.653], [8.03, 2.126, 8.528], [7.244, 7.712, 10.811], [7.183, 1.341, 13.576], [0.798, 4.827, 10.156], [9.959, 5.845, 7.694], [2.048, 3.235, 6.552], [8.611, 8.57, 10.963], [10.395, 0.1, 8.089], [6.879, 7.275, 9.303], [1.39, 3.783, 9.079], [3.802, 5.15, 5.92], [4.31, 9.634, 9.712], [4.973, 0.551, 11.752], [8.996, 0.065, 7.227], [10.301, 8.791, 15.773], [6.646, 4.809, 11.6], [0.916, 9.347, 7.828], [8.084, 0.609, 14.685], [5.799, 2.469, 9.528], [7.32, 6.298, 11.57], [6.688, 1.162, 6.34], [1.638, 4.472, 13.205], [2.917, 7.122, 7.436], [9.627, 3.906, 13.879], [3.656, 10.145, 18.941], [6.272, 3.688, 18.191], [9.56, 9.79, 18.058], [6.63, 0.24, 22.822], [7.4, 5.445, 14.837], [7.708, 0.53, 11.107], [8.56, 6.016, 21.182], [2.086, 9.644, 16.88], [3.626, 2.353, 18.773], [9.824, 3.976, 20.44], [7.874, 3.642, 15.763], [2.659, 2.747, 14.715], [9.357, 7.311, 16.957], [5.553, 4.86, 15.764], [3.372, 0.919, 17.329], [5.502, 5.486, 18.03], [0.108, 2.36, 19.365], [5.158, 5.816, 21.691], [9.819, 2.113, 17.488], [5.465, 2.234, 19.818], [4.804, 9.853, 16.788], [3.471, 9.407, 21.65], [3.475, 8.413, 17.546], [10.272, 5.919, 19.869], [7.497, 7.594, 20.476], [5.652, 1.429, 17.899], [3.77, 5.804, 13.224], [7.214, 0.888, 16.08], [6.543, 4.817, 22.665], [9.94, 5.337, 16.496], [0.263, 7.517, 20.946], [5.39, 9.858, 21.631], [4.422, 6.652, 14.946], [1.857, 1.371, 15.83], [7.304, 2.682, 20.732], [3.343, 7.533, 19.282], [6.567, 8.407, 18.77], [1.394, 0.932, 18.513], [1.882, 2.479, 20.566], [8.987, 7.431, 19.041], [2.635, 0.551, 20.394], [5.956, 7.887, 21.802], [6.077, 6.073, 19.871], [6.546, 10.141, 17.726], [5.117, 7.234, 16.952], [6.276, 0.272, 20.014], [4.516, 4.103, 20.668], [7.42, 8.687, 16.46], [3.404, 6.548, 22.194], [2.776, 4.024, 19.705], [1.627, 9.925, 13.592], [0.293, 0.133, 16.706], [8.439, 9.273, 21.093], [9.783, 0.808, 20.537], [1.429, 3.996, 15.683], [8.795, 2.403, 22.771], [7.428, 6.242, 17.101], [1.731, 5.642, 20.159], [4.351, 1.294, 21.218], [9.867, 3.372, 15.91], [3.532, 4.972, 17.981], [8.073, 0.932, 21.652], [4.219, 2.387, 15.898], [10.056, 9.297, 19.931], [8.197, 4.059, 21.867], [8.208, 9.508, 14.216], [1.045, 3.965, 18.416], [6.647, 4.55, 13.189], [2.354, 7.675, 20.949], [1.349, 9.606, 20.698], [6.157, 2.76, 16.408], [1.626, 5.437, 17.101], [9.4, 8.536, 14.593], [6.778, 0.922, 12.195], [7.358, 8.26, 14.919], [6.654, 7.625, 17.302], [3.709, 8.462, 14.444], [8.714, 7.126, 14.813], [0.603, 6.896, 18.045], [3.71, 2.316, 13.1]]}, "structure_after_r2SCAN": {"cell_angstrom": [10.5, 10.5, 28.0], "elements": "Si O O Si Si Si Si O O Si Si O Si O O O O O O Si O O Si O O O O Si O Si O Si O O O O O O Si O O O Si O Si O Si Si O Si O Si Si O O Si O O O O O O O Si O Si O O O O O O O O O O Hf O O O O O O Hf Hf O Hf Hf Hf Hf O Hf O O Hf Hf Hf O O O O O O Hf Hf O O O O O O O Hf O O Hf O O O O O Hf O Hf O O O O O O O Hf O Hf O Hf Hf O O O Hf O Hf Hf Be Be Be Be O O O O", "tags": "11100111110010101000110110011010100010101011100001110010100110110111010111121121121111111211121121112122112111212211122121112212122112112111221111111111", "positions_angstrom": [[0.954, 0.487, 12.496], [5.149, 4.72, 10.628], [3.396, 8.801, 12.025], [3.596, 3.694, 6.569], [5.059, 10.08, 8.388], [-0.123, 3.501, 12.845], [1.811, 5.813, 12.627], [10.065, -0.16, 12.102], [2.23, 6.36, 16.267], [2.448, 8.561, 13.333], [6.963, 6.134, 8.156], [6.933, 4.547, 8.446], [8.959, 10.112, 10.916], [4.485, 0.013, 5.178], [5.782, 6.746, 14.586], [4.47, 0.942, 7.692], [2.117, 0.74, 11.388], [0.477, 1.61, 7.836], [4.698, 9.013, 7.241], [1.615, 8.083, 7.027], [1.4, 7.373, 12.909], [10.197, 5.727, 9.326], [4.222, 6.594, 6.522], [10.318, 3.694, 11.221], [7.581, 3.778, 10.826], [10.227, 4.294, 7.178], [6.672, 10.283, 8.555], [4.616, 9.462, 11.255], [9.137, 0.645, 15.163], [5.058, 1.201, 6.175], [0.706, 2.007, 13.173], [3.952, 9.093, 5.777], [9.855, 10.443, 9.61], [4.401, 7.62, 5.241], [2.312, 8.982, 5.818], [0.42, 6.954, 6.955], [1.728, 5.53, 11.026], [8.428, 6.353, 7.453], [4.539, 3.512, 9.653], [5.656, 6.439, 7.264], [5.971, 8.636, 11.454], [4.059, 3.789, 8.116], [3.475, 1.609, 11.726], [3.478, 2.697, 10.55], [7.188, 3.22, 9.348], [4.502, 2.638, 5.725], [7.608, 0.792, 7.656], [0.862, 3.185, 7.653], [8.03, 2.126, 8.528], [7.151, 7.677, 10.854], [6.814, 0.961, 13.653], [0.632, 4.689, 10.182], [9.959, 5.845, 7.694], [2.048, 3.235, 6.552], [8.523, 8.528, 10.958], [10.395, 0.1, 8.089], [6.844, 7.225, 9.338], [1.39, 3.783, 9.079], [3.802, 5.15, 5.92], [4.275, 9.615, 9.695], [4.838, 0.562, 11.738], [8.996, 0.065, 7.227], [9.81, 8.34, 15.819], [6.515, 4.78, 11.61], [0.916, 9.347, 7.828], [7.62, 0.149, 14.767], [5.77, 2.468, 9.532], [7.16, 6.286, 11.668], [6.688, 1.162, 6.34], [0.757, 4.779, 13.297], [2.917, 7.122, 7.436], [9.166, 3.392, 13.869], [3.079, 9.617, 19.015], [5.733, 3.207, 18.253], [9.036, 9.181, 18.102], [6.026, -0.303, 22.889], [6.93, 5.012, 14.989], [7.684, 0.535, 11.15], [7.956, 5.473, 21.248], [1.598, 9.184, 16.897], [3.048, 1.815, 18.84], [9.22, 3.433, 20.507], [7.409, 3.14, 15.802], [2.244, 2.243, 14.834], [8.832, 6.886, 17.045], [5.032, 4.356, 15.804], [2.856, 0.4, 17.397], [4.912, 4.972, 18.101], [-0.49, 1.829, 19.424], [4.553, 5.273, 21.758], [9.258, 1.612, 17.533], [4.869, 1.708, 19.904], [4.286, 9.352, 16.909], [2.866, 8.865, 21.716], [2.94, 7.918, 17.645], [9.666, 5.378, 19.936], [6.892, 7.051, 20.542], [5.17, 0.942, 17.992], [3.214, 5.492, 13.328], [6.723, 0.388, 16.149], [5.938, 4.275, 22.732], [9.451, 4.834, 16.507], [-0.342, 6.974, 21.012], [4.786, 9.316, 21.698], [3.92, 6.237, 15.031], [1.286, 1.001, 16.004], [6.7, 2.14, 20.799], [2.762, 6.998, 19.358], [6.008, 7.888, 18.837], [0.788, 0.369, 18.618], [1.278, 1.936, 20.633], [8.396, 6.883, 19.116], [2.03, 0.008, 20.461], [5.351, 7.344, 21.868], [5.474, 5.54, 19.936], [6.028, 9.639, 17.819], [4.586, 6.735, 17.055], [5.671, -0.271, 20.081], [3.912, 3.56, 20.735], [6.905, 8.199, 16.554], [2.799, 6.005, 22.26], [2.17, 3.484, 19.763], [1.651, 9.992, 13.593], [-0.213, -0.354, 16.794], [7.834, 8.731, 21.16], [9.178, 0.265, 20.604], [1.06, 3.598, 15.612], [8.19, 1.86, 22.838], [6.913, 5.755, 17.147], [1.126, 5.099, 20.226], [3.746, 0.751, 21.285], [9.406, 2.87, 15.912], [2.961, 4.448, 18.048], [7.468, 0.389, 21.719], [3.786, 1.758, 15.967], [9.46, 8.75, 20.016], [7.592, 3.516, 21.933], [7.704, 9.051, 14.291], [0.48, 3.429, 18.423], [6.371, 4.366, 13.148], [1.749, 7.132, 21.016], [0.744, 9.063, 20.764], [5.693, 2.267, 16.488], [1.088, 4.962, 17.141], [8.896, 8.077, 14.66], [6.642, 0.806, 12.187], [6.856, 7.799, 15.008], [6.125, 7.121, 17.379], [3.348, 8.113, 14.557], [8.221, 6.677, 14.9], [0.049, 6.403, 18.116], [3.394, 2.229, 13.181]]}, "run_times": ["melt and quench of 2 cells with the learned potential PET-MAD, 64 runs (152 atoms): 2,042 to 4,110 s each on 4 vCPUs (AMD EPYC, Intel Xeon).", "r²SCAN relaxation, 128 runs (152 atoms): 95 to 919 s each on 16 vCPUs (AMD EPYC, Intel Xeon).", "HSE06 single point, 4 runs (152 atoms): 384 to 696 s each on 16 vCPUs (AMD EPYC, Intel Xeon)."]}